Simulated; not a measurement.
{"formula": "CaBiO3", "space_group": "C2/c", "property": "band gap under pressure", "method": {"name": "r²SCAN, from cells of slightly less and more volume with the shape and atoms relaxed, at 0 K", "program": "dft", "known_error": "In our tests of r²SCAN on nine mostly stiff crystals without moments, the gap's dE/d ln V was on average 1.0 eV from the measured one and its dE/dP 7 meV per GPa, though a soft crystal's error per GPa can be many times that."}, "notes": ["The slopes leave out spin–orbit coupling, which can change them.", "The remaining notes are on the crystal's structure and ground state.", "The gap in r²SCAN is typically 20 to 30% too narrow, by our tests."], "caution": "Some of these results are doubtful; see the notes after them.", "structure": {"cell": {"a": 10.481, "b": 5.914, "c": 10.019, "beta": 110.29}, "sites": [["Ca", "8f", 0.1439, 0.1821, 0.6238], ["Bi", "4c", 0.25, 0.25, 0], ["Bi", "4e", 0, 0.2913, 0.25], ["O", "8f", 0.0695, 0.2267, 0.0521], ["O", "8f", 0.1572, 0.4344, 0.8097], ["O", "8f", 0.1883, 0.057, 0.3906]], "relaxed_in": "r²SCAN", "starting_structure": "a calculated one from the Alexandria database"}, "values": {"gap_slope_with_pressure_meV_per_GPa": 7.6, "gap_slope_with_log_volume_eV": -0.92, "least_direct_gap_slope_with_log_volume_eV": -1.36, "hydrostatic_bulk_modulus_GPa": 120}, "ground_state": {"method": "r²SCAN", "program": "dft", "energy_above_hull_meV_per_atom": 39, "band_gap_eV": 1.28, "band_gap_with_spin_orbit_eV": 1.22, "magnetic_order": "none"}, "notes_on_the_results": {"notes": ["With 2% less and more volume (steps of 0.02 in ln V), and the shape and atoms relaxed, the pressure changes by +2.53 and −2.27 GPa, which is a bulk modulus of 120 GPa. Each 1% of volume changes a by 0.27%, b by 0.31% and c by 0.40%, and the angles too.", "The r²SCAN gap changes by +22 meV when squeezed and by −15 meV when stretched, so dE/d ln V is −0.92 eV and dE/dP is 7.6 meV per GPa.", "The least direct gap changes by +31 meV when squeezed and by −24 meV when stretched, so its dE/d ln V is −1.36 eV and its dE/dP is 11.3 meV per GPa.", "A slope of under 1 eV in the volume is within the method's error, so even its sign is unsure.", "The remaining notes are on the crystal's structure and ground state.", "Another structure of this formula, one from OQMD in space group R3, lies 39 meV per atom below the crystal."]}, "run_times": {"this_property": ["r²SCAN relaxation in a fixed cell, 9 runs (20 atoms, 160 k-points): from 15 s (2 steps) to 33 s (7 steps) on 16 vCPUs (AMD EPYC), summing to 3.6 min.", "r²SCAN single point with band energies, 3 runs (20 atoms, 32 k-points): from 7 s (bands at 42 k-points) to 11 s (bands at 41 k-points) on 16 vCPUs (AMD EPYC), summing to 26 s.", "Together these used 65 vCPU-minutes."]}}